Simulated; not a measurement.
{"formula": "Ba2Cu2CrF12", "space_group": "P-1", "property": "relaxed structure and formation energy", "method": {"name": "r²SCAN+U (U = 3 eV on Cu and 1 eV on Cr)", "program": "dft", "known_error": "On oxides, oxysalts and halides of mono- and divalent Cu in our tests, each left out of the fit of its elements' energies, it missed measured formation enthalpies by 0.02 eV per atom on average. Its competing phases and elements may have used one too. Put on one zero, their energies agreed within 0.13 meV per atom in nine of ten, but about one magnetic run in fifty ended in another state."}, "notes": ["A learned potential took the relaxation's first steps, and DFT finished it. No distortion of lower symmetry was looked for, except any that an order of spins or orbitals brings, so the crystal may be unstable against one.", "The hull is built from a list of measured and predicted phases of these elements, in the same method. Most of those were relaxed by a learned potential and then loosely by DFT, which in a few left the potential's cell as it was.", "The energies of the metals with a U, and of O₂, F₂ and Cl₂, each have a shift that is fitted to measured formation enthalpies.", "In our tests on fluorides of Cr and Co, the method favoured the metal's higher valence by about 0.2 eV per metal atom, which bears on the energy above the hull.", "A label such as F1 counts that element's sites, in the structure's order.", "The formation energy is relative to bcc Ba, Cu's fitted energy, Cr's fitted energy and F₂'s fitted energy.", "Our list of phases has no other structure of this formula, so none was compared.", "Its gap is called direct or indirect in the zone of the magnetic cell, which is twice as large as the crystal's primitive cell and folds its bands.", "In our tests on five chlorides and bromides, the gap in r²SCAN with a U was up to 1.5 eV too narrow. We have tested no fluoride, whose gap may be several eV too narrow.", "r²SCAN+U can choose the wrong magnetic order, or give one to a crystal that really has none."], "caution": "Some of these results are doubtful; see the notes after them.", "values": {"formation_energy_eV_per_atom": -2.989, "energy_above_hull_meV_per_atom": 5, "band_gap_eV": 0.71, "gap_is_direct": false, "least_direct_gap_eV": 0.73, "density_g_per_cm3": 4.99, "volume_Å3_per_atom": 13.33, "magnetic_order": "antiferromagnetic", "kind_of_order_is_decided_in_this_method": true, "net_moment_μB_per_formula_unit": 0.0, "dimensions_of_bonding": 3, "is_polar": false, "nearest_neighbours_Å": {"Cr–F": 1.8, "Cu–F": 1.86, "Ba–F": 2.71}, "neighbours": {"Ba": "12 F at 2.71 to 3.16 Å [BaF₁₂ anticuboctahedron]", "Cu": "6 F at 1.86 to 2.22 Å [CuF₆ octahedron, uneven bonds, angles 83 to 99°]", "Cr": "6 F (2 at 1.80, 2 at 1.81 and 2 at 1.88 Å) [CrF₆ octahedron]", "F1": "1 Cr at 1.80 Å and 2 Ba at 2.90 and 3.01 Å", "F2": "1 Cr at 1.88 Å, 1 Cu at 2.01 Å (Cr–F–Cu 130°) and 2 Ba at 3.09 and 3.16 Å", "F3": "2 Cu at 1.94 and 2.21 Å (93° apart) and 2 Ba at 2.72 and 2.73 Å", "F4": "1 Cu at 1.88 Å and 3 Ba (1 at 2.86, 1 at 2.87 and 1 at 3.01 Å)", "F5": "1 Cr at 1.81 Å, 1 Cu at 2.22 Å (Cr–F–Cu 126°) and 1 Ba at 2.78 Å", "F6": "1 Cu at 1.86 Å and 2 Ba at 2.71 and 2.74 Å"}, "shortest_distances_of_other_pairs_Å": {"Cu–Cu": 3.03, "Cu–Cr": 3.54, "Ba–Cu": 3.68}, "lowest_mixture_of_other_formulas": [{"formula": "BaCrF6", "space_group": "C2/m", "share_of_atoms": 0.471, "formation_energy_eV_per_atom": -3.347, "structure_is_from": "the Materials Project"}, {"formula": "Ba6Cu11F34", "space_group": "P-1", "share_of_atoms": 0.375, "formation_energy_eV_per_atom": -2.725, "structure_is_from": "the Materials Project"}, {"formula": "Ba2Cu5F14", "space_group": "C2/c", "share_of_atoms": 0.154, "formation_energy_eV_per_atom": -2.567, "structure_is_from": "the Materials Project"}], "energy_above_that_mixture_meV_per_atom": 5}, "structure": {"cell": {"a": 5.289, "b": 6.998, "c": 7.299, "alpha": 65.33, "beta": 70.03, "gamma": 72.4}, "sites": [["Ba", "2i", 0.2163, 0.291, 0.2837], ["Cu", "2i", 0.4504, 0.7153, 0.3307], ["Cr", "1a", 0, 0, 0], ["F", "2i", 0.0309, 0.7352, 0.0023], ["F", "2i", 0.0967, 0.8891, 0.2555], ["F", "2i", 0.2322, 0.4532, 0.56], ["F", "2i", 0.3292, 0.8481, 0.5312], ["F", "2i", 0.358, -0.0011, 0.8633], ["F", "2i", 0.4633, 0.4122, 0.867]], "relaxed_in": "r²SCAN+U (U = 3 eV on Cu and 1 eV on Cr)", "before_relaxation": {"source": "a guess, made by putting other elements into another crystal's structure, and relaxing or resizing it with learned potentials", "space_group": "P-1", "cell": {"a": 5.268, "b": 6.85, "c": 7.344, "alpha": 64.68, "beta": 70.49, "gamma": 73.56}, "sites": [["Ba", "2i", 0.2072, 0.2954, 0.2675], ["Cu", "2i", 0.4492, 0.7203, 0.3341], ["Cr", "1a", 0, 0, 0], ["F", "2i", 0.0401, 0.715, 0.0101], ["F", "2i", 0.0997, 0.8964, 0.2552], ["F", "2i", 0.2433, 0.465, 0.5422], ["F", "2i", 0.328, 0.8451, 0.537], ["F", "2i", 0.3693, 0.0135, 0.8527], ["F", "2i", 0.4656, 0.4076, 0.8606]]}}, "notes_on_the_results": {"notes": ["Occupations of the d shells' natural orbitals, out of 1 for each spin, with U = 1 eV on Cr and 3 eV on Cu: Cu, majority 1.00 × 2, 0.99 × 3 and minority 1.00 × 3, 0.97, 0.23; Cr, majority 0.97, 0.96, 0.37, 0.34, 0.29 and minority 0.29, 0.26, 0.18, 0.14, 0.13.", "The electrons with a U may settle in several states, and this is the lowest that a search found in this cell."]}, "run_times": {"relaxation_and_ground_state": ["The learned potential PET-OMat, first guess at the structure, which DFT may not use (17 atoms): 11 s on 4 vCPUs (AMD EPYC).", "r²SCAN+U single point, 28 runs: from 10 s (34 atoms, 12 k-points, spin-polarised, light settings) to 56 s (34 atoms, 96 k-points, spin-polarised) on 16 vCPUs (AMD EPYC), summing to 12 min.", "r²SCAN+U search for the lowest filling of the orbitals, 2 runs (spin-polarised, light settings): 49 s (34 atoms, 6 k-points) and 81 s (17 atoms, 12 k-points) on 4 vCPUs (AMD EPYC).", "r²SCAN+U relaxation, 3 runs (spin-polarised): from 45 s (34 atoms, 48 k-points, 7 steps) to 1.9 min (17 atoms, 175 k-points, 11 steps) on 16 vCPUs (AMD EPYC), summing to 3.4 min.", "r²SCAN+U single point with band energies, 2 runs (34 atoms, 96 k-points, spin-polarised): 66 s (bands at 38 k-points) and 2.0 min (bands at 153 k-points) on 16 vCPUs (AMD EPYC).", "Together these used 5.0 vCPU-hours."]}}